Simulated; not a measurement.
{"formula": "K2NaMnF6", "space_group": "I4/mmm", "property": "lattice thermal conductivity", "of": {"temperature_K": 300}, "method": {"name": "harmonic phonons by finite displacements in r²SCAN+U", "program": "Our DFT code for the forces and phonopy 4.13 for the interpolation, with our own scripts for the force constants and sums", "known_error": "In our tests of r²SCAN, 11 of 136 crystals with a measured structure had an imaginary mode, and in 7 crystals whose lowest mode was at 20i to 73i cm⁻¹, VASP's lay within 9 cm⁻¹ of it."}, "notes": ["The remaining notes are on the crystal's structure and ground state.", "In our tests on five chlorides and bromides, the gap in r²SCAN with a U was up to 1.5 eV too narrow. We have tested no fluoride, whose gap may be several eV too narrow.", "r²SCAN+U can choose the wrong magnetic order, or give one to a crystal that really has none."], "caution": "Some of these results are doubtful; see the notes after them.", "values": {"conductivity_W_per_m_K": null}, "structure": {"cell": {"a": 5.76, "c": 8.576}, "sites": [["K", "4d", 0, 0.5, 0.25], ["Na", "2a", 0, 0, 0], ["Mn", "2b", 0, 0, 0.5], ["F", "4e", 0, 0, 0.2573], ["F", "8h", 0.2712, 0.2712, 0]], "relaxed_in": "r²SCAN+U (U = 1.7 eV on Mn)", "starting_structure": "a calculated one from the Materials Project"}, "ground_state": {"method": "r²SCAN+U", "program": "our DFT code", "energy_above_hull_meV_per_atom": 0, "magnetic_order": "ferromagnetic", "kind_of_order_is_decided_in_this_method": false}, "notes_on_the_results": {"notes": ["No conductivity was calculated, since the Boltzmann equation needs every phonon to be real.", "There are imaginary modes at 2 of the 4 wavevectors that were calculated. The lowest calculated mode is 49i cm⁻¹ at Γ. It has 100% of its kinetic energy on F, and moves the atoms mostly perpendicular to c. F moves furthest. So the crystal would distort at 0 K, unless zero-point motion prevents it. Heat can make such a structure stable, which harmonic phonons can't show.", "The remaining notes are on the crystal's structure and ground state.", "The magnetic order is undecided, since the lowest states are too close to rank with confidence.", "The gap depends on the order: in r²SCAN+U and on the same k-points, another state, with opposed spins and no net moment, has a gap that is 0.17 eV wider."]}, "run_times": {"this_property": ["Our DFT code, r²SCAN+U single point (10 atoms, 6×6×6 k-mesh, spin-polarised): 19 s on 4 vCPUs (AMD EPYC).", "Our DFT code, r²SCAN+U single point, 31 runs (spin-polarised): from 15 s (10 atoms, 6×6×6 k-mesh) to 44 s (20 atoms, 108 k-points) on 16 vCPUs (AMD EPYC), summing to 14 min.", "Our DFT code, PBEsol+U single point, 5 runs (10 atoms, spin-polarised): from 7 s (75 k-points) to 13 s (7×7×7 k-mesh) on 4 vCPUs (AMD EPYC), summing to 42 s.", "Our DFT code, PBEsol+U search for the lowest filling of the orbitals, 2 runs (10 atoms, 16 k-points, spin-polarised, light settings): 3 to 4 s each on 4 vCPUs (AMD EPYC).", "Our DFT code, PBEsol+U relaxation (10 atoms, 75 k-points, spin-polarised, 6 steps): 12 s on 4 vCPUs (AMD EPYC).", "Our DFT code, PBEsol+U single point with band energies, 3 runs (10 atoms, 7×7×7 k-mesh, spin-polarised): from 13 s (bands at 10 k-points) to 25 s (bands at 61 k-points) on 4 vCPUs (AMD EPYC), summing to 55 s.", "Our DFT code, PBEsol+U DFPT permittivity and Born charges with their ground state (10 atoms, 5×5×5 k-mesh, further k-points of its own for the field's response, spin-polarised): 12 s on 16 vCPUs (AMD EPYC).", "phonopy, phonon spectrum and thermal properties from given force constants (10 atoms): 4 s on 4 vCPUs (AMD EPYC).", "phonopy, phonon density of states from given force constants (10 atoms): 3 s on 4 vCPUs (AMD EPYC).", "Together these used 4.0 vCPU-hours."]}}